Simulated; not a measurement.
{"property": "core-level binding energies and their shifts (XPS)", "surface": "bare W(110)", "species": "SiH2I2 (diiodosilane), after a reaction on the surface. It is split into SiH2 (bonded to the surface's W) and 2 × I (bonded to the surface's W). Within the adsorbate 2 I–Si bonds opened.", "structure_from": "r²SCAN+rVV10 in our DFT code relaxed it, after a search with a learned potential. That search was for the whole adsorbate and met this product on the way, so other products may lie lower, and the barrier to it wasn't calculated. In that functional it lies at -6.22 eV from the clean slab and the free adsorbate.", "series": ["Core levels of the products of the adsorption of the disubstituted silanes, SiH2X2, on bare W(110), changing the group X", "Core levels of the products of the adsorption of SiH2I2 on the close-packed faces of bare metals, changing the metal", "Core levels of the products of the adsorption of SiH2I2 on the metals, nitrides and oxides that meet in selective deposition, changing the surface"], "slab": "The slab was cut from the bulk crystal, with 4 atomic layers. The lowest 2 are held at the bulk's places. Here its cell has 64 W, Si, 2 H and 2 I in all, on 1.13 nm², which makes 0.88 of the added species per nm².", "definition": "A binding energy is the energy that takes one electron out of that atom's core shell, with the other electrons relaxed and the nuclei held, as in the main line of an X-ray photoelectron spectrum (XPS). It counts from the Fermi level. For a shift from a gas, the clean face's work function is added. A shift is this line less the other, so that a positive one is a higher binding energy. Its initial-state part is the change in the depth of the shell's Kohn–Sham level without a hole, and its final-state part is the rest, which is negative where the hole is better screened. Satellites, multiplets and vibrations are left out.", "method": "Plane-wave PAW DFT in VASP 6.6.1, in r²SCAN, RPBE and PBEsol, all on that one structure, with a cutoff of 450 eV, real-space projectors, Gaussian smearing of 0.15 eV, a Γ-centred 3×3 mesh, and the Coulomb kernel cut off across the vacuum. The PAW files are W_sv_GW, Si_GW, H and I. Each energy is the difference of two self-consistent total energies, with and without the hole (ΔSCF). The hole is spherical and has no spin, and the rest of the core is frozen. The runs have no spin. The electron goes to the Fermi level. Our own classical correction, for a charge and its mirror image with the calculated dipole, takes out the repulsion of the hole's periodic images. Charges are Bader's, from critic2, and count the hole's own. They're only a rough guide to a shift, since a hole makes its atom's basin swell, and the border between two atoms of one element moves easily. So a species' gain of Bader electrons overstates what the hole draws from the slab, most of all where its atom is bonded to the surface. A bond here is a distance within about 0.4 Å of the sum of two covalent radii. For H that is 0.3 Å, but one of the species' that bridges to the surface stays bonded until it's about a fifth further off than in the free molecule.", "scale": "The calculation gives only differences, so each functional is made to match one measured line of each element, which no shift depends on: Si 2p3/2 at 107.1 eV in SiH4 gas (our estimate from the 107.3 eV that Ozaki et al., 2016 give for Si 2p, which we take for the doublet's centre); I 3d5/2 at 627.56 eV in HI gas (as given by Beach, 1985); W 4f7/2 at 31.4 eV from the Fermi level in tungsten (as given by the X-Ray Data Booklet).", "known_errors": "Our lab check was on faces of metals, clean and with atoms or small molecules. r²SCAN missed 19 measured shifts of the substrate's own top atoms by 0.07 eV on average, or 20% of their mean size (RPBE by 0.06 eV and PBEsol by 0.06 eV), and by 0.1 at most, and had the right sign in 15 of the 15 of 0.2 eV or more. It missed 34 binding energies by 0.20 eV on average, or 0.05% (RPBE by 0.26 eV and PBEsol by 0.27 eV), and by 0.7 at most. In a change of those from one species or surface to another it missed by 0.29 eV, or 23% of the changes' mean size. That met our own marks. It had no case like this one, with such a species on this sort of substrate, so these values' errors may be larger. On the molecules by which we chose the PAW files, r²SCAN's shifts differed on average from those of all-electron PySCF, whose whole core relaxes, by 0.18 eV for Si (7%; 6 molecules; 0.11 eV in the final-state part alone), 0.05 eV for I (1%; 3 molecules; 0.32 eV in the final-state part alone) and 0.07 eV for W (1%; 4 molecules; 0.03 eV in the final-state part alone). In tests on Al, Cu or Ru, a line moved by 0.02 eV on average and 0.07 at most with the holes twice as far apart, at the same coverage (6 holes, in PBEsol); by 0.01 eV on average and 0.02 at most with a finer k-mesh (6 holes, in PBEsol); by 0.04 eV on average and 0.14 at most with a cutoff of 600 eV and exact projectors (6 holes, in r²SCAN). At the top of a tall species the holes' distance moved one by 0.11 eV. No thicker slab of a metal was tested. No shift of a surface species from a free molecule was checked against measurements, and such a one also has the error of the face's vacuum level. The lines are for this coverage, and include the field of the species in the other cells. In three PBEsol tests outside metals, a quarter of the coverage moved a line by 0.14 to 0.37 eV, or 14 to 27% of the species' change to the vacuum level. A line also depends on its structure: bonds 0.02 Å shorter moved one molecule's Hf 4f by 0.22 eV.", "substrate": {"about": "Its own lines are of a hole in a supercell of 64 atoms of the bulk crystal, at the slab's calculated lattice. The scales' crystals have lattices of their own, so even a pure metal's line can differ a little from the one that sets its scale.", "binding_energy_eV": {"W 4f7/2": {"r²SCAN": 31.39, "RPBE": 31.39, "PBEsol": 31.39}}, "clean_face's_work_function_eV": {"r²SCAN": 4.92, "RPBE": 4.68, "PBEsol": 4.92}, "work_function_with_the_species_in_r²SCAN_eV": 4.18}, "lines": [{"line": "Si 2p3/2", "atom": "Si1", "which_is": "Si in SiH2, bonded to 2 H, and to 4 W of the surface", "atoms_like_it_with_itself": 1, "bond_lengths_ang": {"H": [1.49, 1.73], "surface W": [2.45, 2.49, 2.67, 3.05]}, "height_over_the_clean_face's_outermost_heavy_atom_ang": 1.9, "binding_energy_eV": {"r²SCAN": 99.41, "RPBE": 99.48, "PBEsol": 99.57}, "shifts": [{"from": "free SiH2I2's Si bonded to 2 H and 2 I", "eV": {"r²SCAN": -3.7, "RPBE": -3.68, "PBEsol": -3.48}, "initial-state_part_in_r²SCAN_eV": -0.79, "final-state_part_in_r²SCAN_eV": -2.91}], "in_r²SCAN": {"bader_charge_without_and_with_the_hole_e": [0.76, -0.11], "species'_gain_of_bader_electrons_with_the_hole": 1.27, "correction_for_the_hole's_images_already_included_eV": 0.0}}, {"line": "I 3d5/2", "atom": "I2", "which_is": "I, bonded to 3 W of the surface", "atoms_like_it_with_itself": 2, "bond_lengths_ang": {"surface W": [2.8, 2.82, 2.87]}, "height_over_the_clean_face's_outermost_heavy_atom_ang": 2.3, "binding_energy_eV": {"r²SCAN": 620.34, "RPBE": 620.38, "PBEsol": 620.37}, "shifts": [{"from": "free SiH2I2's I bonded to Si", "eV": {"r²SCAN": -1.38, "RPBE": -1.52, "PBEsol": -1.36}, "initial-state_part_in_r²SCAN_eV": 1.62, "final-state_part_in_r²SCAN_eV": -3.0}], "in_r²SCAN": {"bader_charge_without_and_with_the_hole_e": [-0.38, -0.06], "species'_gain_of_bader_electrons_with_the_hole": 0.75, "correction_for_the_hole's_images_already_included_eV": 0.0}}, {"line": "W 4f7/2", "atom": "W3", "which_is": "surface W bonded to 10 W, and to Si and I of the species", "atoms_like_it_with_itself": 2, "bond_lengths_ang": {"W": "2.72 to 3.27", "species Si": [2.49], "species I": [2.87]}, "height_over_the_clean_face's_outermost_heavy_atom_ang": 0.1, "binding_energy_eV": {"r²SCAN": 31.26, "RPBE": 31.26, "PBEsol": 31.26}, "shifts": [{"from": "the substrate's own line", "eV": {"r²SCAN": -0.13, "RPBE": -0.13, "PBEsol": -0.13}, "initial-state_part_in_r²SCAN_eV": -0.03, "final-state_part_in_r²SCAN_eV": -0.1}], "in_r²SCAN": {"bader_charge_without_and_with_the_hole_e": [0.07, -0.56], "range_of_the_like_atoms'_initial-state_shifts_from_this_one_eV": [0.0, 0.15], "correction_for_the_hole's_images_already_included_eV": 0.0}}, {"line": "W 4f7/2", "atom": "W4", "which_is": "surface W bonded to H and 10 W, and to Si of the species", "atoms_like_it_with_itself": 1, "bond_lengths_ang": {"H": [1.83], "W": "2.70 to 3.27", "species Si": [2.45]}, "height_over_the_clean_face's_outermost_heavy_atom_ang": 0.0, "binding_energy_eV": {"r²SCAN": 31.09, "RPBE": 31.1, "PBEsol": 31.09}, "shifts": [{"from": "the substrate's own line", "eV": {"r²SCAN": -0.31, "RPBE": -0.29, "PBEsol": -0.3}, "initial-state_part_in_r²SCAN_eV": -0.26, "final-state_part_in_r²SCAN_eV": -0.05}], "in_r²SCAN": {"bader_charge_without_and_with_the_hole_e": [0.11, -0.54], "correction_for_the_hole's_images_already_included_eV": 0.0}}, {"line": "W 4f7/2", "atom": "W5", "which_is": "surface W bonded to 10 W, and to I of the species", "atoms_like_it_with_itself": 4, "bond_lengths_ang": {"W": "2.67 to 3.15", "species I": [2.8]}, "height_over_the_clean_face's_outermost_heavy_atom_ang": 0.0, "binding_energy_eV": {"r²SCAN": 31.19, "RPBE": 31.19, "PBEsol": 31.2}, "shifts": [{"from": "the substrate's own line", "eV": {"r²SCAN": -0.2, "RPBE": -0.2, "PBEsol": -0.19}, "initial-state_part_in_r²SCAN_eV": -0.04, "final-state_part_in_r²SCAN_eV": -0.16}], "in_r²SCAN": {"bader_charge_without_and_with_the_hole_e": [0.06, -0.52], "correction_for_the_hole's_images_already_included_eV": 0.0}}, {"line": "W 4f7/2", "atom": "W6", "which_is": "surface W bonded to 10 W, and to Si of the species", "atoms_like_it_with_itself": 1, "bond_lengths_ang": {"W": "2.72 to 3.19", "species Si": [2.67]}, "height_over_the_clean_face's_outermost_heavy_atom_ang": 0.1, "binding_energy_eV": {"r²SCAN": 31.16, "RPBE": 31.16, "PBEsol": 31.17}, "shifts": [{"from": "the substrate's own line", "eV": {"r²SCAN": -0.23, "RPBE": -0.23, "PBEsol": -0.22}, "initial-state_part_in_r²SCAN_eV": -0.07, "final-state_part_in_r²SCAN_eV": -0.16}], "in_r²SCAN": {"bader_charge_without_and_with_the_hole_e": [0.08, -0.53], "correction_for_the_hole's_images_already_included_eV": 0.0}}], "agreement_of_the_functionals": {"shifts_whose_sign_they_agree_on": 6, "shifts_whose_sign_they_disagree_on": 0, "their_mean_span": "0.07 eV, or 7% of the shifts' mean size"}, "clean_face's_top_atoms'_binding_energies_in_r²SCAN_eV": ["W bonded to 10 W, 0.0 Å deep: 31.16", "W bonded to 14 W, 2.2 Å deep: 31.40"], "structure": {"about": "In Å, with z along the outward normal. The atoms with lines are numbered, and the rest of the species and the slab's nearest atoms follow.", "cell_ang": [[10.951, 0.0, 0.0], [-3.65, 10.325, 0.0], [0.0, 0.0, 21.0]], "atoms": ["Si1 0.00 0.00 0.00", "I2 2.71 2.23 0.42", "W3 1.19 1.23 -1.80", "W4 -0.68 -1.44 -1.85", "W5 2.99 3.82 -1.87", "W6 -1.56 1.21 -1.81", "H 0.14 0.00 1.48", "H -0.52 -1.65 -0.05", "I 3.53 -2.39 0.42", "W 2.11 6.33 -1.87", "W 3.91 5.09 -4.06", "W -1.58 -2.69 -4.08", "W 2.10 2.50 -4.06", "W 0.26 -3.99 -1.90", "W 2.05 -1.35 -1.82", "W -4.28 1.20 -1.89", "W -2.47 3.77 -1.88", "W -0.64 2.49 -4.03", "W -3.41 -1.38 -1.90", "W -2.47 -0.10 -4.04", "W 0.26 -0.09 -4.06", "W 0.21 3.82 -1.89", "W 5.76 3.77 -1.90", "W 3.98 1.19 -1.86", "W 2.97 -3.97 -1.86", "W 4.84 -1.35 -1.86", "W 1.17 5.08 -4.04", "W 1.17 -2.67 -4.03", "W -2.49 -3.97 -1.91", "W 2.99 -0.09 -4.02", "W 4.82 2.50 -4.04", "W -3.37 2.48 -4.05"]}, "run_times": ["the ground state of a slab in VASP, in PBEsol and then RPBE and then r²SCAN (69 atoms): 3,049 s on 16 vCPUs (AMD EPYC).", "a core hole of a slab in VASP, in PBEsol and then RPBE and then r²SCAN, 6 runs (69 atoms): 4,073 to 9,491 s each on 16 vCPUs (AMD EPYC, Intel Xeon)."]}